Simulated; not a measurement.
{"formula": "FeRuP2", "space_group": "P2_1/m", "property": "magnetic moments under pressure", "method": {"name": "r²SCAN, from cells of slightly less and more volume with the shape and atoms relaxed, at 0 K", "program": "dft", "known_error": "In our tests of r²SCAN on three strongly magnetic metals, the net moment's fall with pressure was within 12% of the measured one in two of them, but three times too small in YFe₂, and in 29 crystals whose d ln m/d ln V was 1 or more, another meta-GGA found no magnetic order in half, and typically differed by a factor of two in the rest."}, "notes": ["The remaining notes are on the crystal's structure and ground state.", "r²SCAN puts the magnetic metals Cr, Fe and Co too low in energy beside many of their compounds, so one that has been made can seem unstable, most of all where that element is among its competing phases.", "r²SCAN can give a metal moments that are too large, or that the real one lacks, and can choose the wrong order."], "structure": {"cell": {"a": 5.352, "b": 3.114, "c": 5.962, "beta": 90.43}, "sites": [["Fe", "2e", 0.0017, 0.25, 0.2013], ["Ru", "2e", 0.5051, 0.25, 0.294], ["P", "2e", 0.2936, 0.25, 0.9358], ["P", "2e", 0.8219, 0.25, 0.5698]], "relaxed_in": "r²SCAN", "starting_structure": "a calculated one from the Open Quantum Materials Database"}, "values": {"log_moment_slope_with_log_volume": 7.24, "hydrostatic_bulk_modulus_GPa": 177}, "ground_state": {"method": "r²SCAN", "program": "dft", "energy_above_hull_meV_per_atom": 24, "magnetic_order": "antiferromagnetic"}, "notes_on_the_results": {"notes": ["With 2% less and more volume (steps of 0.02 in ln V), and the shape and atoms relaxed, in the same magnetic order, the pressure changes by +3.62 and −3.44 GPa, which is a bulk modulus of 177 GPa. Each 1% of volume changes a by 0.27%, b by 0.64% and c by 0.09%, and the angles too.", "The integral of the spin density's size, which is 0.39 μB per atom, changes by −15.88% when squeezed and by +13.09% when stretched, so d ln m/d ln V is 7.24."]}, "run_times": {"this_property": ["r²SCAN relaxation in a fixed cell, 9 runs (16 atoms, 448 k-points, spin-polarised): from 35 s (3 steps) to 96 s (4 steps) on 16 vCPUs, summing to 11 min."]}}